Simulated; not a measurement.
{"formula": "LaNiCuAl", "space_group": "R3m", "property": "surface energy and work function", "of": {"face": "(1 0 -1 1)", "terminations": ["Al, with Ni at 1.13 Å beneath it as cut", "Cu, with La at 0.70 Å beneath it as cut"]}, "method": {"name": "r²SCAN on a slab", "program": "dft", "known_error": "In our r²SCAN tests, work functions were 0.2 eV too low on average and up to 0.7 (37 faces of 16 crystals), and five elements' mean surface energies within 21% of measurement; compounds' are untested."}, "notes": ["The slab has no spin, so any moment that Ni would take up at the face is left out.", "The surface stress is rough: in our test on one face of a metal, it went from 0.8 to 1.9 N/m with the mesh and the thickness.", "The cut breaks 13.9 La–Al (3.40 to 3.55 Å), 9.3 Cu–Al (2.51 Å), 4.6 La–Cu (3.18 Å), 4.6 La–Ni (3.23 Å), 4.6 Ni–Al (2.46 Å) and 4.6 Ni–Cu (2.57 Å) bonds per nm², for the two new faces together.", "The slab's two sides differ, so its energy and stress are their means, and any pair of numbers is in the order of the terminations.", "The slab is bare and stoichiometric. A learned potential (PET-OMat) chose its cut and starting positions, from which r²SCAN relaxed it, with its middle held. A reconstruction may have been missed, and no other thickness was tried."], "values": {"mean_surface_energy_J_per_m2": 1.44, "work_function_eV": [4.17, 3.62], "mean_tensile_surface_stress_averaged_over_directions_N_per_m": 1.4, "outer_atoms_move_out_from_slab_middle_A": [{"Al": -0.14}, {"Cu": -0.15}]}, "structure": {"cell": {"a": 4.244, "c": 14.762}, "sites": [["La", "3a", 0, 0, 0], ["Ni", "3a", 0, 0, 0.1902], ["Cu", "3a", 0, 0, 0.8037], ["Al", "3a", 0, 0, 0.5073]], "relaxed_in": "r²SCAN", "starting_structure": "a calculated one from the Alexandria database", "slab": {"atoms": 16, "thickness_A": 14.3, "surface_cell": {"a": 4.24, "b": 5.5, "gamma": 112.7}}}, "ground_state": {"method": "r²SCAN", "program": "dft", "energy_above_hull_meV_per_atom": 23, "magnetic_order": "none"}, "notes_on_the_results": {"notes": ["Another cut of this face gives 1.46 J/m², as the mean of its two sides."]}, "run_times": {"this_property": ["The learned potential PET-OMat, first guess at the structure, which DFT may not use (4 atoms): 12 s on 4 vCPUs (AMD EPYC).", "The learned potential PET-OMat, screening and relaxations of candidate slabs, 3 runs (at most 112 atoms): from 37 s (1 face) to 2.8 min (13 faces) on 16 vCPUs, summing to 4.0 min.", "r²SCAN relaxation in a fixed cell, 5 runs (cell with vacuum): from 21 s (12 atoms, 81 k-points, 5 steps) to 2.3 min (32 atoms, 36 k-points, 5 steps) on 16 vCPUs, summing to 4.7 min.", "r²SCAN single point, 5 runs: from 70 s (12 atoms, 169 k-points, cell with vacuum) to 3.5 min (4 atoms, 3,211 k-points) on 4 vCPUs, summing to 10 min.", "r²SCAN single point, 4 runs: from 48 s (8 atoms, 1,482 k-points) to 3.3 min (32 atoms, 78 k-points, cell with vacuum) on 16 vCPUs, summing to 6.2 min.", "Together these used 4.6 vCPU-hours.", "These runs were for 5 cuts of its faces together."]}}